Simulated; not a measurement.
{"title": "Dissociative adsorption, on bare monoclinic HfO₂(-111): AlMe₃ monomer dissociates at its bond to Me", "sort": "dissociative adsorption", "process": "Steps of this sort occur in chemical vapour and atomic layer deposition. These molecules and this surface are one of many combinations that were calculated for comparison, and need not be a working process.", "equation": "AlMe₃ → AlMe₂* + Me*", "notation": "A star marks what is bound to the surface. Me is methyl. AlMe₃ arrives as a monomer. Such compounds can form dimers or chains, and the energies leave out what it takes to part those.", "surface": "bare monoclinic HfO₂(-111)", "molecules": ["AlMe₃, trimethylaluminium (TMA)"], "series": [{"series": "on several surfaces: AlMe₃ monomer dissociates at its bond to Me", "what_changes": "the surface", "here": "bare monoclinic HfO₂(-111)"}, {"series": "on bare monoclinic HfO₂(-111): MMe₃ dissociates at its bond to Me", "what_changes": "the central atom M", "here": "Al (monomer)"}, {"series": "on bare monoclinic HfO₂(-111): AlL₃ dissociates at its bond to L", "what_changes": "the ligand L", "here": "Me (monomer)"}, {"series": "on bare monoclinic HfO₂(-111): a precursor of Al dissociates at its bond to Me", "what_changes": "the rest of the precursor", "here": "AlMe₃ monomer"}, {"series": "on bare monoclinic HfO₂(-111): AlMe₃ monomer loses one Me after another, the first as it arrives from the gas", "what_changes": "the number of ligands already lost", "here": 0}], "method": {"slab": "The slab was cut from the bulk crystal, with 3 trilayers, of which the lowest is held. Its back is bare and relaxed. The cell has r²SCAN+rVV10's own lattice constants. For this record DFT relaxed all but the 36 held atoms of the slab's 108 (Hf₃₆O₇₂), in a periodic cell of 11.87 by 12.09 Å at 114° (1.31 nm²) that is 25 Å high. Any DFT that went into making the slab beforehand, as for its lattice constants, was done in our DFT code, another plane-wave PAW code.", "dft": "Plane-wave PAW DFT in VASP 6.6.1, with a cutoff of 500 eV, the Γ point alone, Gaussian smearing of 0.01 eV and a dipole correction. Each gas is one molecule in a box, at the same cutoff. The PAW datasets are VASP's Al, C_GW_new, H_GW, Hf_sv_GW and O_GW_new, whose projectors are applied in real space on slabs. Structures were converged on r²SCAN+rVV10's own forces, to 0.03 eV/Å unless a doubt says otherwise, by our optimiser, in which a learned potential only chooses the next point. Each energy is then a single point from a fresh start, with its total moment held at a whole number. Where a closed shell on a slab had orbitals that polarise easily, or a narrow gap, a start with opposed moments was tried too, and a triplet if that won, if the gap was narrow or, in r²SCAN+rVV10, if one atom had filled and empty levels close together. A molecule with a small gap was tried at other total moments. Other methods began from r²SCAN+rVV10's moments, and on a slab kept an open shell's total. The lowest state is given, and that search can miss a lower one. The values in HSE06-D3(BJ), rev-vdW-DF2 and RPBE are such single points on r²SCAN+rVV10's structures, and not those methods' own minima or saddles. RPBE has no dispersion term, so can put a state that dispersion binds, as it does a large adsorbed molecule, far too high. The values on a finer k-mesh are single points on the same structures. Short launches in RPBE start each run, seed its spins, and print the charges of r²SCAN+rVV10's orbitals, which they then hold still. Their energies and forces, of which VASP can warn, aren't used.", "search": "Paths were searched with the potential PET-MAD (PET-MAD-S 1.6, learned from r²SCAN without spin), with D3(BJ) added. From 16 choices of reacting atoms it relaxed 213 poses with the bonds half made, tried to climb from 34 of them to saddles, and drove the bonds from 20 other starts, and found 22 paths, repeats included. The choices were of these sorts: with the molecule's Al brought to an O atom bonded to two Hf, and its C to a Hf atom bonded to six O, across the bond between those; with the molecule's Al brought to an O atom bonded to two Hf, and its C to a Hf atom bonded to six O; with the molecule's Al brought to an O atom bonded to three Hf, and its C to a Hf atom bonded to six O, across the bond between those; with the molecule's Al brought to an O atom bonded to three Hf, and its C to a Hf atom bonded to six O; with the molecule's Al brought to an O atom bonded to four Hf, and its C to a Hf atom bonded to six O; with the molecule's Al brought to an O atom bonded to four Hf, and its C to a Hf atom bonded to six O, across the bond between those. A second learned potential made 168 further searches for saddles and relaxed 200 poses of the adsorbed gas. The path that is given began as the second potential's proposal. 6 of the lowest paths were then tried in DFT. The record gives one that runs downhill from the gas if there is one, and otherwise the lowest, preferring those without side reactions. Each saddle has a negative curvature in DFT, and was followed down on both sides. A lower path, or another reaction altogether, may exist. Any barrier between the gas and the path's start wasn't searched for in DFT.", "zero_point_terms": "They are harmonic, from the vibrations of 18 atoms at and around the reacting bonds, with all the others held. Each is for r²SCAN+rVV10's own states, and needn't suit a method whose value is between others. None is given for a value whose free molecule isn't wholly among those atoms. DFT's are from central differences of 0.03 Å, which soften the turning of an X–H, so that a free H₂'s or HF's reads up to about 200i cm⁻¹. "}, "known_errors": ["This sort of step missed our check against measurements. Against 2 measured activation energies of water's and methanol's sticking on Si(001), with zero-point terms added, r²SCAN+rVV10 was off by 0.45 eV on average (123% of their mean size), and too low in each. On the same structures the error was 0.27 eV (74%) in HSE06-D3(BJ), 0.33 eV (92%) in rev-vdW-DF2, 0.15 eV (40%) in RPBE. An apparent activation energy of sticking is only a rough measure of the saddle's energy from the gas. No precursor was checked. These checks, and any counts of repeated searches, are from calculations in our DFT code, another code. On our DFT code's structures for 81 cases, VASP's barriers and energies differed from that code's by a mean 0.016 eV in r²SCAN+rVV10 (1.4% of their mean size), by 0.009 eV or less in HSE06-D3(BJ) and RPBE (under 1%), and by 0.031 eV in rev-vdW-DF2 (3%). In the 38 quickest of 64 cases that were repeated whole, r²SCAN+rVV10's values differed by a median 0.013 eV (1%). But three of those searches ended with another path or site, and had values up to fourfold, or 1.5 eV, apart.", "In 97 random steps of this kind, searched with one potential, a second search with twice the tries found a path more than 0.1 eV lower, or one with no barrier, in 16, where barriers averaged 0.9 eV. Three slower ones hadn't ended, and neither search can find a mechanism that wasn't among its routes.", "In our DFT code, a finer k-mesh moved barriers and reaction energies by under 0.01 eV on average (under 1%), and by 0.17 eV at most.", "Energies are electronic ones, extrapolated to no smearing, with no zero-point, thermal or entropy terms and no spin–orbit coupling. They hold for this slab and coverage, and the slab's size wasn't varied for this case."], "reacting_bonds": {"site_and_mechanism": "with the molecule's Al brought to an O atom bonded to three Hf, and its C to a Hf atom bonded to six O", "bonds_to_form": ["Al109–O87", "C110–Hf98"], "bonds_to_break": ["Al109–C110"]}, "outcome": "One saddle was found on the path.", "values": [{"quantity": "barrier", "definition": "The energy of the saddle less that of the path's start.", "eV": {"r²SCAN+rVV10": 0.55, "HSE06-D3(BJ)": 0.53, "rev-vdW-DF2": 0.56, "RPBE": 0.78, "r²SCAN+rVV10 on a finer k-mesh": 0.55}, "agreement": "The slab's 3 methods with dispersion span 0.03 eV, or 5% of r²SCAN+rVV10's value.", "zero_point_term_to_add_eV": {"r²SCAN+rVV10": -0.03}}, {"quantity": "saddle's energy from the gas", "definition": "The energy of the saddle less that of the reactants apart. It's negative where the saddle lies below the gas's level.", "eV": {"r²SCAN+rVV10": -1.88, "HSE06-D3(BJ)": -1.96, "rev-vdW-DF2": -1.49, "RPBE": -0.08, "r²SCAN+rVV10 on a finer k-mesh": -1.88}, "agreement": "The slab's 3 methods with dispersion agree on the sign, and span 0.47 eV, or 25% of r²SCAN+rVV10's value. RPBE, without dispersion, has the same sign as r²SCAN+rVV10."}, {"quantity": "reverse barrier", "definition": "The energy of the saddle less that of the path's end.", "eV": {"r²SCAN+rVV10": 0.34, "HSE06-D3(BJ)": 0.36, "rev-vdW-DF2": 0.28, "RPBE": 0.23, "r²SCAN+rVV10 on a finer k-mesh": 0.34}, "agreement": "The slab's 3 methods with dispersion span 0.08 eV, or 24% of r²SCAN+rVV10's value.", "zero_point_term_to_add_eV": {"r²SCAN+rVV10": -0.02}}, {"quantity": "adsorption energy", "definition": "The energy of the path's start less that of the reactants apart. It's negative where the gas binds, before it reacts. Only places near the reacting sites were searched.", "eV": {"r²SCAN+rVV10": -2.43, "HSE06-D3(BJ)": -2.49, "rev-vdW-DF2": -2.05, "RPBE": -0.86, "r²SCAN+rVV10 on a finer k-mesh": -2.43}, "agreement": "The slab's 3 methods with dispersion agree on the sign, and span 0.44 eV, or 18% of r²SCAN+rVV10's value. RPBE, without dispersion, has the same sign as r²SCAN+rVV10."}, {"quantity": "reaction energy", "definition": "The energy of the path's end less that of the reactants apart. It's negative where the step releases energy. The product is the minimum in which this path ends, and may not be the lowest.", "eV": {"r²SCAN+rVV10": -2.22, "HSE06-D3(BJ)": -2.32, "rev-vdW-DF2": -1.78, "RPBE": -0.31, "r²SCAN+rVV10 on a finer k-mesh": -2.22}, "agreement": "The slab's 3 methods with dispersion agree on the sign, and span 0.54 eV, or 24% of r²SCAN+rVV10's value. RPBE, without dispersion, has the same sign as r²SCAN+rVV10."}], "rate_constants": {"about": "log₁₀ of rates in s⁻¹ over one saddle at one site, by harmonic transition-state theory. Each takes its method's energies, and r²SCAN+rVV10's quantum vibrations of the atoms that the zero-point terms cover, with those under 50 cm⁻¹ raised to that. The spread is that of the methods with dispersion. It isn't the whole error, since tunnelling, other paths, anharmonic motion and the other atoms' entropy are left out. None is given where a barrier is too low for the theory, or from a molecule that the method binds by under 3kT. They haven't been checked against measurements, and aren't rates of growth or etching.", "tables": [{"of": "From the path's start over the saddle. The molecule can desorb instead, so this doesn't rank gases by how readily they react.", "rates": [{"celsius": 100, "log10_per_second": {"r²SCAN+rVV10": 5.9, "HSE06-D3(BJ)": 6.1, "rev-vdW-DF2": 5.8, "RPBE": 2.7}, "spread_in_decades": 0.3}, {"celsius": 200, "log10_per_second": {"r²SCAN+rVV10": 7.4, "HSE06-D3(BJ)": 7.6, "rev-vdW-DF2": 7.3, "RPBE": 4.9}, "spread_in_decades": 0.3}, {"celsius": 300, "log10_per_second": {"r²SCAN+rVV10": 8.4, "HSE06-D3(BJ)": 8.6, "rev-vdW-DF2": 8.3, "RPBE": 6.3}, "spread_in_decades": 0.3}, {"celsius": 400, "log10_per_second": {"r²SCAN+rVV10": 9.1, "HSE06-D3(BJ)": 9.2, "rev-vdW-DF2": 9.0, "RPBE": 7.3}, "spread_in_decades": 0.2}]}, {"of": "Backwards from the path's end over the saddle.", "rates": [{"celsius": 100, "log10_per_second": {"r²SCAN+rVV10": 8.3, "HSE06-D3(BJ)": 8.0, "rev-vdW-DF2": 9.1, "RPBE": 9.7}, "spread_in_decades": 1.1}, {"celsius": 200, "log10_per_second": {"r²SCAN+rVV10": 9.3, "HSE06-D3(BJ)": 9.0, "rev-vdW-DF2": 9.9, "RPBE": 10.4}, "spread_in_decades": 0.9}, {"celsius": 300, "log10_per_second": {"r²SCAN+rVV10": 9.9, "HSE06-D3(BJ)": 9.7, "rev-vdW-DF2": 10.4, "RPBE": 10.8}, "spread_in_decades": 0.7}, {"celsius": 400, "log10_per_second": {"r²SCAN+rVV10": 10.3, "HSE06-D3(BJ)": 10.2, "rev-vdW-DF2": 10.7, "RPBE": 11.1}, "spread_in_decades": 0.5}]}]}, "notes": ["A separate search over sites and conformers found no product of this equation alone that lies more than 0.05 eV below this path's.", "HSE06-D3(BJ)'s exact exchange is on VASP's coarser grid (PRECFOCK = Fast). "], "states": {"about": "All of these are r²SCAN+rVV10's, unless a key names another method. An atom's number is its place in the cell, and a bonded neighbour is any atom within about 1.3 times the sum of the covalent radii, which at a saddle can be a mere contact. Energies count from the surface before the step, with any arriving gas far away. An imaginary wavenumber is from DFT's curvature along a direction that the optimiser's model gave, so its size is roughly a lower limit. Stiff vibrations are the harmonic ones above 1300 cm⁻¹, of the atoms around the reacting bonds alone. A slab's gap and edges are those of the whole thin slab at its k-points, surface states and underside included, so they aren't the material's own. Where a molecule has no bound empty level, its LUMO is a state of its box. The dipole is the whole cell's, and is positive where its positive end is on top. Bader's charges are from VASP's smooth valence density, in basins that critic2 found, and in tests lay up to 0.23 e from those of our DFT code (about 6% of Si's, and 10% of H's). ", "in_order": [{"state": "the surface before the step", "is": "a minimum", "bonded_neighbours_Å": {"O87": "Hf84 2.07, Hf91 2.10, Hf89 2.13", "Hf98": "O108 1.97, O74 1.99, O95 2.11, O77 2.24, O104 2.25, O101 2.25"}, "bader_charges_e": {"O87": -1.33, "Hf98": 2.62}, "gap_eV": {"r²SCAN+rVV10": 4.52, "HSE06-D3(BJ)": 5.62}, "band_edges_from_the_vacuum_eV": {"r²SCAN+rVV10": {"highest_filled": -6.86, "lowest_empty": -2.34}, "HSE06-D3(BJ)": {"highest_filled": -7.55, "lowest_empty": -1.94}}, "dipole_e_Å": -0.01}, {"state": "the arriving gas", "is": "a molecule of AlC₃H₉", "lengths_Å": {"Al109–C110": 1.95}, "stiff_vibrations_per_cm": [1435, 1441, 3001, 3068, 3096], "bonded_neighbours_Å": {"Al109": "C114 1.95, C110 1.95, C118 1.95", "C110": "H113 1.09, H112 1.10, H111 1.10, Al109 1.95"}, "bader_charges_e": {"Al109": 2.25, "C110": -0.64}, "homo_lumo_gap_eV": {"r²SCAN+rVV10": 5.73, "HSE06-D3(BJ)": 6.39}}, {"state": "the path's start", "is": "a minimum", "energy_eV": -2.43, "lengths_Å": {"Al109–O87": 3.56, "C110–Hf98": 2.52, "Al109–C110": 2.1}, "stiff_vibrations_per_cm": [1419, 1425, 2961, 3007, 3087], "bonded_neighbours_Å": {"O87": "Hf84 2.06, Hf91 2.10, Hf89 2.12", "Hf98": "O74 2.08, O95 2.11, O108 2.11, O77 2.20, O104 2.21, O101 2.25, C110 2.52", "Al109": "O108 1.79, C114 1.96, C118 2.00, C110 2.10", "C110": "H113 1.09, H112 1.10, H111 1.10, Al109 2.10, Hf98 2.52"}, "bader_charges_e": {"O87": -1.32, "Hf98": 2.64, "Al109": 2.34, "C110": -0.7, "sum over the atoms from the gas": 0.12}, "gap_eV": {"r²SCAN+rVV10": 3.72, "HSE06-D3(BJ)": 4.72}, "dipole_e_Å": -0.18, "other_bonds_since_the_reactants": "O108–Al109 formed"}, {"state": "the saddle", "is": "a saddle", "energy_eV": -1.88, "lengths_Å": {"Al109–O87": 2.28, "C110–Hf98": 2.39, "Al109–C110": 2.38}, "angles_deg": {"C110–Al109–O87": 137, "Al109–C110–Hf98": 79}, "stiff_vibrations_per_cm": [1406, 1439, 2933, 3002, 3058], "bonded_neighbours_Å": {"O87": "Hf84 2.14, Hf89 2.16, Hf91 2.20, Al109 2.28", "Hf98": "O95 2.10, O108 2.11, O74 2.13, O104 2.21, O101 2.22, O77 2.23, C110 2.39", "Al109": "O108 1.79, O87 2.28, C114 1.96, C118 2.06, C110 2.38", "C110": "H112 1.10, H113 1.10, H111 1.11, Al109 2.38, Hf98 2.39"}, "bader_charges_e": {"O87": -1.41, "Hf98": 2.62, "Al109": 2.38, "C110": -0.55, "sum over the atoms from the gas": 0.26}, "gap_eV": {"r²SCAN+rVV10": 3.95, "HSE06-D3(BJ)": 4.92}, "dipole_e_Å": -0.06, "other_bonds_since_the_reactants": "Hf91–C118 and O108–Al109 formed"}, {"state": "the path's end", "is": "a minimum", "energy_eV": -2.22, "lengths_Å": {"Al109–O87": 1.87, "C110–Hf98": 2.25, "Al109–C110": 3.44}, "stiff_vibrations_per_cm": [1411, 1422, 2959, 3021, 3074], "bonded_neighbours_Å": {"O87": "Al109 1.87, Hf89 2.15, Hf84 2.18, Hf91 2.25", "Hf98": "O95 2.11, O108 2.16, O104 2.20, O77 2.22, O74 2.22, O101 2.26, C110 2.25", "Al109": "O108 1.79, O87 1.87, C114 1.96, C118 2.02", "C110": "H111 1.10, H113 1.10, H112 1.10, Hf98 2.25"}, "bader_charges_e": {"O87": -1.47, "Hf98": 2.59, "Al109": 2.37, "C110": -0.38, "sum over the atoms from the gas": 0.33}, "gap_eV": {"r²SCAN+rVV10": 3.32, "HSE06-D3(BJ)": 4.29}, "dipole_e_Å": -0.15, "other_bonds_since_the_reactants": "Hf91–C118 and O108–Al109 formed"}]}, "structures": {"about": "Positions in Å of the reacting groups and the atoms that hold them, with the vacuum along +z. The slab is periodic in its plane, so two bonded atoms may be printed a cell apart. The minima and saddles are r²SCAN+rVV10's.", "the path's start": "O74 6.01 6.39 12.32; O77 3.23 7.27 12.64; Hf84 7.72 5.42 13.23; O87 6.49 3.79 13.55; Hf89 7.60 2.01 13.31; Hf91 4.47 3.23 13.64; O95 6.35 8.81 13.87; Hf98 5.00 7.20 13.95; O101 3.89 5.25 14.12; O104 3.92 9.09 14.27; O108 6.67 6.21 14.78; Al109 6.06 5.86 16.42; C110 4.41 7.16 16.39; H111 4.15 6.57 17.29; H112 3.42 7.22 15.90; H113 4.63 8.16 16.76; C114 7.27 6.53 17.80; H115 7.56 7.58 17.61; H116 8.20 5.95 17.82; H117 6.85 6.49 18.81; C118 5.44 3.97 16.60; H119 5.34 3.66 17.65; H120 4.44 3.79 16.17; H121 6.14 3.24 16.16", "the saddle": "O74 6.01 6.32 12.31; O77 3.21 7.29 12.64; Hf84 7.74 5.42 13.20; O87 6.52 3.80 13.90; Hf89 7.59 2.00 13.35; Hf91 4.42 3.18 13.73; O95 6.34 8.80 13.84; Hf98 5.00 7.19 13.97; O101 3.93 5.25 14.00; O104 3.91 9.08 14.31; O108 6.71 6.21 14.73; Al109 5.96 4.97 15.77; C110 4.62 6.86 16.30; H111 5.04 6.32 17.17; H112 3.54 6.84 16.48; H113 4.96 7.88 16.52; C114 7.33 4.49 17.10; H115 8.12 5.25 17.17; H116 7.82 3.55 16.83; H117 6.93 4.33 18.12; C118 4.53 3.55 16.23; H119 4.40 4.08 17.18; H120 3.49 3.37 15.94; H121 4.95 2.57 16.52", "the path's end": "O74 6.01 6.24 12.33; O77 3.21 7.28 12.66; Hf84 7.74 5.45 13.20; O87 6.55 3.76 13.90; Hf89 7.60 1.97 13.32; Hf91 4.38 3.18 13.71; O95 6.35 8.77 13.86; Hf98 4.95 7.20 14.03; O101 3.89 5.21 14.03; O104 3.91 9.13 14.26; O108 6.62 6.09 14.85; Al109 6.37 4.49 15.62; C110 4.23 7.13 16.17; H111 4.42 6.21 16.73; H112 3.16 7.34 16.27; H113 4.74 7.94 16.70; C114 7.84 3.92 16.78; H115 8.77 4.47 16.59; H116 8.06 2.85 16.70; H117 7.60 4.09 17.84; C118 4.74 3.51 16.30; H119 4.74 4.05 17.25; H120 3.68 3.53 16.04; H121 5.00 2.48 16.57"}, "run_times": ["search for the step's paths with the learned potential PET-MAD and D3(BJ) (121 atoms): 6,251 s on 16 vCPUs (AMD EPYC).", "first guesses at the step's saddles with the learned potential PET-MAD and D3(BJ) (121 atoms): 396 s on 16 vCPUs (Intel Xeon).", "searches for saddles and their ends with a learned potential, and not DFT, 3 runs (121 atoms): 33 to 310 s each on one shared H100.", "turning groups about their bonds, with no energies: 3 s on 4 vCPUs (AMD EPYC).", "relaxations with a learned potential, and not DFT, 2 runs (121 atoms): 32 to 61 s each on one shared H100.", "checks of the proposed structures with the learned potential PET-MAD and D3(BJ), 2 runs (121 atoms): 27 to 418 s each on 8 vCPUs (AMD EPYC, Intel Xeon).", "r²SCAN+rVV10 relaxation in VASP, with the learned potential PET-MAD choosing the steps, 9 runs (108 to 121 atoms): 588 to 2,786 s each on 32 vCPUs (AMD EPYC, Intel Xeon).", "r²SCAN+rVV10 single point in VASP, after a rough start in RPBE, 16 runs (108 to 121 atoms): 434 to 1,094 s each on 32 vCPUs (AMD EPYC, Intel Xeon).", "r²SCAN+rVV10 relaxation of a molecule in VASP, with the learned potential PET-MAD choosing the steps (13 atoms): 1,055 s on 8 vCPUs (AMD EPYC).", "r²SCAN+rVV10 single point of a molecule in VASP, after a rough start in RPBE, 2 runs (13 atoms): 69 to 161 s each on 8 vCPUs (AMD EPYC, Intel Xeon).", "r²SCAN+rVV10 search for saddles and their ends in VASP, with the learned potential PET-MAD choosing the steps (121 atoms): 8,606 s on 32 vCPUs (AMD EPYC).", "search for the lowest product with the learned potential PET-MAD and D3(BJ) (121 atoms): 515 s on 16 vCPUs (AMD EPYC).", "rev-vdW-DF2 single point of a molecule in VASP, after a rough start in RPBE (13 atoms): 67 s on 8 vCPUs (AMD EPYC).", "RPBE single point of a molecule in VASP, after a rough start in RPBE (13 atoms): 40 s on 8 vCPUs (AMD EPYC).", "HSE06-D3(BJ) single point of a molecule in VASP, after a rough start in RPBE (13 atoms): 89 s on 8 vCPUs (AMD EPYC).", "rev-vdW-DF2 single point in VASP, after a rough start in RPBE, 4 runs (108 to 121 atoms): 399 to 442 s each on 16 vCPUs (AMD EPYC, Intel Xeon).", "RPBE single point in VASP, after a rough start in RPBE, 4 runs (108 to 121 atoms): 206 to 446 s each on 16 vCPUs (AMD EPYC, Intel Xeon).", "HSE06-D3(BJ) single point in VASP, after a rough start in RPBE, 4 runs (108 to 121 atoms): 1,361 to 3,559 s each on 32 vCPUs (AMD EPYC, Intel Xeon).", "r²SCAN+rVV10 force constants by finite differences in VASP, 4 runs (108 to 121 atoms): 7,564 to 15,399 s each on 32 vCPUs (AMD EPYC).", "r²SCAN+rVV10 force constants by finite differences in VASP (13 atoms): 1,793 s on 8 vCPUs (Intel Xeon)."]}